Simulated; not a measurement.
{"formula": "La2Pd2O7", "space_group": "Fd-3m", "property": "band gap", "method": {"name": "HSE06, without phonons or spin–orbit coupling, but for the values that name the coupling", "program": "dft", "known_error": "We have no test on such crystals, and in our tests on nine compounds of Pd, Pt or Ir without moments, none an oxide, fluoride or chloride, HSE06 missed the measured gap by 0.3 eV on average, either way."}, "notes": ["HSE06's band edges were sought on its k-mesh, at points where the ground state's bands lie at or near their edges, and where its own levels pointed to a narrower gap. So a place that symmetry doesn't fix is usually taken from those bands, and is only rough.", "Coordinates of k are in the reciprocal axes of the conventional cell."], "values": {"band_gap_eV": 2.04, "gap_type": "indirect", "valence_top_at": "X", "conduction_bottom_at": "Γ", "least_direct_gap_eV": 2.53, "least_direct_gap_at": "near k = (0.38, 0, 0)", "band_gap_with_spin_orbit_eV": 2.03}, "structure": {"origin_choice": 2, "cell": {"a": 10.509}, "sites": [["La", "16c", 0, 0, 0], ["Pd", "16d", 0.5, 0.5, 0.5], ["O", "8a", 0.125, 0.125, 0.125], ["O", "48f", 0.42, 0.125, 0.125]], "relaxed_in": "r²SCAN", "starting_structure": "a calculated one from the Alexandria database"}, "ground_state": {"method": "r²SCAN", "program": "dft", "energy_above_hull_meV_per_atom": 0, "band_gap_eV": 0.8, "magnetic_order": "none"}, "notes_on_the_results": {"notes": ["The gap with spin–orbit coupling is HSE06's, less the 0.01 eV that the coupling takes from the gap in r²SCAN on this structure."]}, "run_times": {"this_property": ["HSE06 single point with band energies (22 atoms, 4×4×4 k-mesh, bands at 1 k-point): 47 s on 16 vCPUs (AMD EPYC).", "r²SCAN+SOC single point with band energies (22 atoms, 4×4×4 k-mesh, with a search for the band edges over many further k-points): 20 s on 16 vCPUs (AMD EPYC).", "Together these used 18 vCPU-minutes.", "Of these, the runs added for a study of the band edges with spin–orbit coupling (methods run: r²SCAN+SOC) used 5.3 vCPU-minutes.", "A calculation may also rest on runs that weren't added for it."]}}